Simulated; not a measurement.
{"formula": "Cs3Am2Cl8", "space_group": "P-1", "property": "orbital make-up of the electronic states", "method": {"name": "r²SCAN+rVV10, with Löwdin's projections of the states", "program": "our DFT code", "known_error": "In our tests on 61 crystals, our DFT code and VASP agreed within 0.05 eV on a centre and 1 point on a share nine times in ten, but another choice of orbitals often changes a share by 10 to 60% of itself, and typically moves a centre by 0.1 eV, or by 0.3 for an early metal's d and 0.7 for a metal's p."}, "notes": ["Our DFT code projects the states on free atoms' orbitals, made orthogonal by Löwdin's method, and our own script averages over energy, so counts and shares are approximate.", "A shell's centre is the mean energy of the middle 80% of its filled states, over all its element's atoms, and its marks are the means around their 10% and 90% points. Its count includes its share of the bonds, so a formally empty shell has one too.", "Energies are from the Fermi level, and states are counted down to −12 eV, or −17 for Cs 5p, Am 6d and Cl 3p. A shell may have gaps between its marks, so its centre is a mean and needn't be a level. Weight in a distant band can pull a mark far out, and the centre too.", "In reality the 5f states of Am are much changed by spin–orbit coupling and by correlation, which are left out, so their figures are only a rough guide.", "Densities of states are of both spins, and are converged to about 5%, except beside narrow peaks and in dips. Those at the Fermi level are averaged over about 0.1 eV, so beside a steep edge they take in its tail.", "The empty d shell of Cs isn't projected on, though those of Ca, Sr and Ba are. So the other atoms' figures take in part of that weight, and can read up to about a fifth higher than they would beside one of those three.", "The rest of the states lies in shells that aren't named, such as most elements' outer s, or in no orbital, as between the atoms. Most metals' empty p shells aren't projected on, so their neighbours' counts and shares take in part of that weight.", "The d shell of Am is wide enough to take in part of the neighbours' states, so its weight in the filled states and at the Fermi level can be too high.", "These states are calculated without spin–orbit coupling, which would split Cs 5p.", "The remaining notes are on the crystal's structure and ground state.", "Nearly all the compounds of Am from which the hull is built are copies of like elements' compounds, so a missing competing phase is likelier than usual.", "A partly filled 5f shell has several states in r²SCAN, and a calculation can end in one that is up to 0.1 eV per atom above the lowest, with another gap and another ranking of the magnetic orders. In our tests, r²SCAN's volumes for metals with moments on americium ran from 4 to 15% too large. In our tests against measurement, r²SCAN bound trivalent americium too weakly, by about 0.8 eV for each Am atom, and tetravalent by 0.4. So it can make americium divalent where it really isn't.", "The ground state's moments on americium are the spins alone, without the orbital moments that spin–orbit coupling brings. In trivalent americium, the usual kind, the orbital moment cancels the spin, so americium may really have no moment.", "DFT can miss strong correlation in the 5f bands of americium, so the real states at the Fermi level may be quite different.", "Without a U, r²SCAN+rVV10 can turn an insulating oxide or halide with moments into a metal.", "r²SCAN+rVV10 can give a metal moments that are too large, or that the real one lacks, and can choose the wrong order."], "caution": "The crystal's structure or ground state is in some doubt; see the notes after the results.", "values": {"filled_shells": {"Cs 5p": {"electrons_per_atom": 6.0, "centre_eV": -8.8, "lower_mark_eV": -9.0, "upper_mark_eV": -8.5}, "Am 6d": {"electrons_per_atom": 1.5, "centre_eV": null, "lower_mark_eV": null, "upper_mark_eV": -3.7}, "Am 5f": {"electrons_per_atom": 6.6, "centre_eV": -0.6, "lower_mark_eV": -1.5, "upper_mark_eV": -0.3}, "Cl 3p": {"electrons_per_atom": 5.5, "centre_eV": -3.86, "lower_mark_eV": -4.8, "upper_mark_eV": -3.1}}, "states_at_the_fermi_level_per_eV_per_atom": 0.57, "mean_states_per_eV_per_atom_in_ranges_from_the_fermi_level": {"−1.5 to 0 eV": 0.67, "−0.3 to 0 eV": 0.31, "0 to 0.3 eV": 0.26, "0 to 1.5 eV": 0.051}, "shares_at_the_fermi_level_percent": {"Am 5f": 92, "Cl 3p": 6, "the rest": 1}, "states_at_the_fermi_level_per_eV_per_atom_of_its_element": {"Am 6d": 0.018, "Am 5f": 3.4, "Cl 3p": 0.058}}, "structure": {"cell": {"a": 7.42, "b": 7.174, "c": 9.963, "alpha": 112.42, "beta": 91.63, "gamma": 109.46}, "sites": [["Cs", "1a", 0, 0, 0], ["Cs", "2i", 0.3983, 0.7586, 0.1741], ["Am", "2i", 0.2477, 0.484, 0.6071], ["Cl", "2i", 0.0614, 0.7744, 0.6365], ["Cl", "2i", 0.0864, 0.3504, 0.8158], ["Cl", "2i", 0.4735, 0.2396, 0.4976], ["Cl", "2i", 0.5397, 0.7449, 0.8517]], "relaxed_in": "r²SCAN+rVV10", "starting_structure": "a guess, made by putting other elements into another crystal's structure, with its cell estimated from like compounds, by learned potentials and a fit to DFT's volumes"}, "ground_state": {"method": "r²SCAN+rVV10", "program": "our DFT code", "energy_above_hull_meV_per_atom": 35, "magnetic_order": "ferromagnetic", "kind_of_order_is_decided_in_this_method": false}, "notes_on_the_results": {"notes": ["Part of Am 6d lies far down, among the s bands, which pull its lower mark down to −16.2 eV, and can pull its centre too, which comes out at −6.87 eV, so neither is given as a value.", "Within 1.5 eV of the Fermi level the density of states, per eV and atom and averaged over about 0.1 eV, is highest (2.17) at −0.50 eV. It stays above half of that from −0.62 to −0.38 eV. Within 1.5 eV of the Fermi level it is lowest (0.000) at +1.25 eV.", "The remaining notes are on the crystal's structure and ground state.", "The crystal's relaxation moved far from the starting structure.", "The magnetic order is undecided, since the lowest states are too close to rank with confidence.", "Spin–orbit coupling takes the ground state's density of states at the Fermi level from 0.57 to 0.69 per eV per atom."]}, "run_times": {"this_property": ["Our DFT code, r²SCAN+rVV10 single point with density of states (13 atoms, 120 k-points, 800-point k-mesh for the density of states, spin-polarised): 7.9 min on 16 vCPUs (Intel Xeon)."]}}